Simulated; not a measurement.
{"formula": "Fe3Ir3Ga2", "space_group": "Pmmm", "property": "plasma frequency and Fermi velocity", "method": {"name": "r²SCAN", "program": "The DFT code and BoltzTraP2 26.3.1", "known_error": "In our tests on 28 metals, its plasma frequencies missed the measured ones by 13% in the median and were mostly too high, most of all in the magnets Fe and FeSn, at 1.7 and 2.6 times the measured."}, "notes": ["BoltzTraP2 interpolated the bands from 180 irreducible k-points. The sums over the Fermi surface are at 300 K, without spin–orbit coupling. The plasma frequency is Drude's, unscreened. All electrons are taken to have one mean free path λ, which isn't calculated. Correlations that make electrons heavier are left out.", "These are the figures of the magnetic order that is given, and can change much with that order.", "The remaining notes are on the crystal's structure and ground state.", "r²SCAN puts the magnetic metals Cr, Fe and Co too low in energy beside many of their compounds, so one that has been made can seem unstable, most of all where that element is among its competing phases.", "r²SCAN can give a metal moments that are too large, or that the real one lacks, and can choose the wrong order."], "caution": "The crystal's structure or ground state is in some doubt; see the notes after the results.", "structure": {"cell": {"a": 4.206, "b": 4.275, "c": 5.932}, "sites": [["Fe", "1a", 0, 0, 0], ["Fe", "2s", 0.5, 0, 0.2432], ["Ir", "1c", 0, 0, 0.5], ["Ir", "1f", 0.5, 0.5, 0], ["Ir", "1h", 0.5, 0.5, 0.5], ["Ga", "2r", 0, 0.5, 0.2479]], "relaxed_in": "r²SCAN", "starting_structure": "a calculated one from the Alexandria database"}, "values": {"plasma_frequency_eV": 2.97, "rms_fermi_velocity_1e5_m_per_s": 3.4, "resistivity_times_mean_free_path_1e-16_ohm_m2": 20.7, "lowest_plasma_frequency_eV": 2.25, "highest_plasma_frequency_eV": 3.69, "resistivity_times_mean_free_path_along_best_axis_1e-16_ohm_m2": 15.0, "resistivity_times_mean_free_path_along_worst_axis_1e-16_ohm_m2": 34.6}, "ground_state": {"method": "r²SCAN", "program": "dft", "energy_above_hull_meV_per_atom": 55, "magnetic_order": "antiferromagnetic", "kind_of_order_is_decided_in_this_method": false}, "notes_on_the_results": {"notes": ["The plasma frequency is 3.69 eV along b, 2.78 along a and 2.25 along c, with a root mean square of 2.97. On their own k-mesh, these sums have 0.39 states per eV and atom at the Fermi level.", "The resistivity times λ is 15.0 × 10⁻¹⁶ Ω m² along b, 20.2 along a and 34.6 along c, with a harmonic mean of 20.7.", "The remaining notes are on the crystal's structure and ground state.", "The crystal lies 55 meV per atom above another structure of this formula, one from our own calculations in space group Ibam.", "The magnetic order is undecided, since the lowest states are too close to rank with confidence."]}, "run_times": {"this_property": ["r²SCAN single point with band energies, 3 runs (16 atoms, 432 k-points, spin-polarised): from 38 s (bands at 72 k-points) to 75 s (bands at 320 k-points) on 16 vCPUs (AMD EPYC), summing to 2.6 min.", "BoltzTraP2, band interpolation and Boltzmann transport, 2 runs (16 atoms): 3 s (20 bands, 72 irreducible k-points) and 6 s (22 bands, 180 irreducible k-points) on 4 vCPUs (AMD EPYC).", "Together these used 42 vCPU-minutes."]}}